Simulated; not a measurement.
{"formula": "In2V2O7", "space_group": "Cm", "property": "dielectric response", "method": {"name": "r²SCAN+U (U = 1 eV on V) finite displacements for the vibrations and the Born charges, by forces and Berry phases, and HSE06 perturbation theory for the electronic permittivity, at 0 K, in its magnetic order", "program": "dft", "known_error": "In our tests of this method on magnetic insulators in which HSE06 gave a value, most of them with a U, the electronic permittivity was typically 5% from the measured one (12 crystals, whose mean errors reached 10%), and the static one typically 7% (15, many measured at room temperature, whose mean errors reached 21%)."}, "notes": ["Perturbation theory here doesn't take r²SCAN with spin, so the electronic permittivity is HSE06's, on the same structure.", "The indices and the reflectance, at normal incidence, hold well below the gap and above the vibrations, and the polarisability is by Clausius and Mossotti's relation. A single permittivity is a mean over directions, and the single index and the reflectance follow from the mean electronic permittivity. The principal indices are listed lowest first, and the birefringence is their spread.", "Tensors have x along a and y in the plane of a and b, and a Born tensor is that of the atom at its site's listed position, with a row for each direction of the field. An element's sites are numbered in the structure's order.", "The listed frequencies are harmonic, at Γ and transverse, with each degenerate set given once. Stability away from Γ wasn't calculated.", "The static permittivity is for a cell that keeps its shape, so it leaves out any part from a piezoelectric strain.", "The remaining notes are on the crystal's structure and ground state.", "The crystal's structure is within 0.1 Å of space group C2/m.", "r²SCAN+U can choose the wrong magnetic order, or give one to a crystal that really has none.", "A U can give moments to a compound with one d electron that really has none, as it does the metal SrVO₃, and VO₂, whose ions really pair.", "With a U, an order of the d orbitals can distort a crystal far more than it really does."], "caution": "Some of these results are doubtful; see the notes after them.", "values": {"static_permittivity": 27.0, "electronic_permittivity": 5.41, "ionic_permittivity": 21.6, "refractive_index": 2.33, "principal_refractive_indices": [2.013, 2.423, 2.509], "birefringence": 0.495, "reflectance_below_the_gap": 0.159, "electronic_polarisability_Å3_per_formula_unit": 20.8, "static_permittivity_tensor": [[41.4, 0, -6.6], [0, 25.5, 0], [-6.6, 0, 14.2]], "electronic_permittivity_tensor": [[5.69, 0, -0.55], [0, 6.29, 0], [-0.55, 0, 4.24]], "born_charges_e": [{"site": "In", "mean": 3.96, "tensor": [[3.84, -0.15, -0.75], [0.12, 3.96, 0.04], [-0.14, 0.05, 4.09]]}, {"site": "V1", "mean": 3.81, "tensor": [[1.82, 0, 2.04], [0, 6.02, 0], [1.36, 0, 3.6]]}, {"site": "V2", "mean": 4.0, "tensor": [[0.83, 0, 1.35], [0, 6.75, 0], [0.68, 0, 4.42]]}, {"site": "O1", "mean": -2.99, "tensor": [[-4.19, 0, -3.62], [0, -2.33, 0], [-0.32, 0, -2.44]]}, {"site": "O2", "mean": 1.12, "tensor": [[4.49, 0, -1.71], [0, -0.9, 0], [-1.52, 0, -0.21]]}, {"site": "O3", "mean": -3.0, "tensor": [[-4.02, 0, -3.08], [0, -2.3, 0], [-0.27, 0, -2.68]]}, {"site": "O4", "mean": -2.77, "tensor": [[-1.56, 2.31, 1.71], [0.18, -3.93, -1.9], [0.08, -2.22, -2.82]]}, {"site": "O5", "mean": -2.67, "tensor": [[-1.74, 1.95, 1.55], [0.11, -3.65, -1.67], [0.1, -1.91, -2.62]]}], "infrared_active_frequencies_cm-1": [121, 125, 129, 158, 178, 181, 186, 202, 233, 254, 268, 314, 327, 329, 339, 355, 359, 370, 381, 397, 424, 473, 482, 489, 598, 617, 680, 712, 745, 791], "permittivity_that_each_adds": [0.1, 0.0, 6.3, 0.05, 2.25, 0.05, 0.02, 0.0, 1.09, 0.63, 0.01, 0.06, 0.01, 0.02, 0.07, 3.46, 0.98, 1.96, 1.51, 0.83, 0.38, 0.06, 0.01, 0.04, 1.01, 0.62, 0.02, 0.05, 0.0, 0.0], "other_optical_frequencies_cm-1": [], "highest_polar_longitudinal_frequency_cm-1": 843}, "structure": {"cell": {"a": 6.355, "b": 9.128, "c": 5.142, "beta": 100.13}, "sites": [["In", "4b", 0, 0.187, 0], ["V", "2a", 0.2478, 0, 0.6016], ["V", "2a", 0.7478, 0, 0.397], ["O", "2a", 0.0725, 0, 0.2741], ["O", "2a", 0.5008, 0, 0.5006], ["O", "2a", 0.9277, 0, 0.7229], ["O", "4b", 0.2301, 0.3325, 0.2127], ["O", "4b", 0.2712, 0.1662, 0.7982]], "relaxed_in": "r²SCAN+U (U = 1 eV on V)", "starting_structure": "a calculated one from the Alexandria database"}, "ground_state": {"method": "r²SCAN+U", "program": "dft", "energy_above_hull_meV_per_atom": 26, "magnetic_order": "ferromagnetic", "kind_of_order_is_decided_in_this_method": false}, "notes_on_the_results": {"notes": ["For one entry of the Born tensor of the site O2, r²SCAN+U gives 4.49 e and HSE06 gives −3.08 e. So large a difference is rare in our runs, and either calculation's Born charges may be far off, as may any figure that rests on them.", "Of the 21.6 that the ions add to the mean permittivity, 6.30 comes from the vibration at 129 cm⁻¹ (kinetic energy 44% V, 41% O and 14% In), 3.46 from that at 355 cm⁻¹ (81% O and 15% V) and 2.25 from that at 178 cm⁻¹ (71% O and 27% In). The polar vibrations' mean frequency, weighted by what each adds and taken over inverse squares, is 197 cm⁻¹.", "The lowest optical vibration's kinetic energy is 49% O, 33% In and 18% V, and the highest one's 95% O.", "Where the gap without exact exchange is narrow or closed, as it is here, HSE06's electronic permittivity can be far off.", "For comparison, the crystal was relaxed again and calculated wholly in PBEsol, with a U of 2.4 eV on V. Its volume there is the same. That gives a mean electronic permittivity of 7.80 and a static one of 23.3, with the lowest vibration at 115 cm⁻¹. That relaxation, and any run in PBEsol with phonons or Berry phases, count in this record's times, but not in its values.", "The remaining notes are on the crystal's structure and ground state.", "The crystal's relaxation began in space group C2/m with 11 atoms in the primitive cell, and didn't keep that symmetry.", "The magnetic order is undecided, since the lowest states are too close to rank with confidence.", "The gap depends on the order: in r²SCAN+U and on the same k-points, another state, with opposed spins and no net moment, has a gap that is 0.28 eV wider."]}, "run_times": {"this_property": ["r²SCAN+U finite-difference Γ-point phonons with their ground state (11 atoms, 288 k-points, spin-polarised): 23 min on 16 vCPUs (AMD EPYC).", "r²SCAN+U single point with Berry-phase polarisation, 39 runs (11 atoms, 392 k-points, spin-polarised): 55 s to 2.2 min each on 16 vCPUs (AMD EPYC), summing to 64 min.", "HSE06 single point (11 atoms, 64 k-points, spin-polarised): 2.8 min on 16 vCPUs (AMD EPYC).", "HSE06 DFPT permittivity and Born charges with their ground state (11 atoms, 64 k-points, spin-polarised): 26 min on 32 vCPUs (AMD EPYC).", "PBEsol+U single point, 5 runs (11 atoms, spin-polarised): from 5 s (36 k-points, light settings) to 38 s (288 k-points) on 4 vCPUs, summing to 79 s.", "PBEsol+U search for the lowest filling of the orbitals, 2 runs (11 atoms, 3×3×3 k-mesh, spin-polarised, light settings): 9 to 40 s each on 4 vCPUs (Intel Xeon 6975P-C).", "PBEsol+U relaxation (11 atoms, 144 k-points, spin-polarised, 8 steps): 25 s on 4 vCPUs (AMD EPYC 9R45).", "PBEsol+U relaxation (11 atoms, 288 k-points, spin-polarised, 2 steps): 12 s on 16 vCPUs (AMD EPYC).", "PBEsol+U single point with band energies, 2 runs (11 atoms, 288 k-points, spin-polarised): 32 s (bands at 21 k-points) and 55 s (bands at 243 k-points) on 4 vCPUs (AMD EPYC 9R45).", "PBEsol+U DFPT Γ-point phonons, permittivity and Born charges with their ground state (11 atoms, 288 k-points, 288-point k-mesh for the field's response in a reduced basis, 1,408-point k-mesh for the sum of the electric susceptibility, spin-polarised): 45 min on 16 vCPUs (AMD EPYC).", "Together these used 50 vCPU-hours."]}}